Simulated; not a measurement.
{"formula": "C14H32Gd2O28", "space_group": "P-1", "property": "relaxed structure and formation energy", "method": {"name": "r²SCAN+rVV10", "program": "dft", "known_error": "On molecular and organic crystals with hydrogen in our tests, none with a Hubbard U, it put 14 formation energies 0.1 eV per atom below their measured enthalpies, and made volumes 5% too small, on average. Its competing phases and elements may have used any of our builds. Put on one zero, their energies agreed within 0.13 meV per atom in nine of ten, but about one magnetic run in fifty ended in another state."}, "notes": ["The hull is built from a list of measured and predicted phases of these elements, in the same method. Most of those were relaxed by a learned potential and then loosely by DFT, which in a few left the potential's cell as it was.", "The formula unit of a net moment is GdH₁₆C₇O₁₄.", "The formation energy leaves out zero-point energy, which matters with so much hydrogen.", "An organic compound can lie far above the hull and still keep, since its bonds change only over high barriers.", "The groups are judged by their atoms' distances, and leave out bonds to metals.", "A label such as H1 counts that element's sites, in the structure's order.", "Our list of phases has no other structure of this formula, so none was compared.", "The gap in r²SCAN+rVV10 is typically 20 to 30% too narrow, by our tests.", "r²SCAN+rVV10 can choose the wrong magnetic order, or give one to a crystal that really has none."], "caution": "Some of these results are doubtful; see the notes after them.", "values": {"formation_energy_eV_per_atom": -1.113, "energy_above_hull_meV_per_atom": 91, "cohesive_energy_eV_per_atom": 4.68, "band_gap_eV": 4.32, "gap_is_direct": false, "least_direct_gap_eV": 4.37, "density_g_per_cm3": 2.46, "volume_Å3_per_atom": 8.55, "magnetic_order": "ferromagnetic", "kind_of_order_is_decided_in_this_method": false, "net_moment_μB_per_formula_unit": 7.0, "covalent_groups_of_non_metals_per_formula_unit": {"C6H8O8": 2, "H2O": 8, "C2O4": 1}, "dimensions_of_bonding": 3, "is_polar": false, "nearest_neighbours_Å": {"H–O": 0.97, "H–C": 1.09, "C–O": 1.25, "Gd–O": 2.33}, "neighbours": {"Gd": "9 O at 2.33 to 2.58 Å", "H1, H6, H10, H11 and H15": "1 O at 0.99 to 1.00 Å, facing 1 O at 1.62 to 1.68 Å (O–H···O 168 to 177°)", "H2, H3, H5, H7, H12, H13 and H16": "1 O at 0.97 to 0.98 Å, facing 1 O at 1.76 to 1.96 Å (O–H···O 153 to 171°)", "H4, H8, H9 and H14": "1 C at 1.09 to 1.10 Å", "C1, C4 and C5": "2 O at 1.25 to 1.26 Å (124 to 126° apart) and 1 C at 1.53 to 1.54 Å", "C2, C3, C6 and C7": "1 H at 1.09 to 1.10 Å, 1 O at 1.42 to 1.43 Å and 2 C at 1.53 Å", "O1, O4, O6, O7 and O13": "1 C at 1.25 to 1.26 Å and 1 Gd at 2.38 to 2.45 Å", "O2": "1 H at 0.99 Å and 1 C at 1.43 Å", "O3, O9 and O12": "1 H at 0.98 to 1.00 Å, 1 C at 1.42 Å and 1 Gd at 2.46 to 2.58 Å", "O5": "1 C at 1.26 Å", "O8, O10 and O11": "2 H at 0.97 to 1.00 Å (105 to 106° apart)", "O14": "2 H at 0.98 and 1.00 Å (109° apart) and 1 Gd at 2.33 Å"}, "lowest_mixture_of_other_formulas": [{"formula": "H2O", "space_group": "R-3", "share_of_atoms": 0.632, "formation_energy_eV_per_atom": -1.067, "structure_is_from": "the Materials Project"}, {"formula": "Gd2(CO3)3", "space_group": "I2_13", "share_of_atoms": 0.184, "formation_energy_eV_per_atom": -2.431, "structure_is_by_analogy": true}, {"formula": "C", "share_of_atoms": 0.125}, {"formula": "CO2", "space_group": "Pa-3", "share_of_atoms": 0.059, "formation_energy_eV_per_atom": -1.384, "structure_is_from": "the Materials Project"}], "energy_above_that_mixture_meV_per_atom": 91}, "structure": {"cell": {"a": 6.078, "b": 8.679, "c": 12.982, "alpha": 100.67, "beta": 101.69, "gamma": 96.91}, "sites": [["Gd", "2i", 0.2511, 0.2226, 0.224], ["H", "2i", 0.0613, 0.7514, 0.426], ["H", "2i", 0.1552, 0.64, 0.9976], ["H", "2i", 0.1173, 0.3554, 0.789], ["H", "2i", 0.1757, 0.1136, 0.6848], ["H", "2i", 0.1807, 0.9272, 0.3149], ["H", "2i", 0.1663, 0.3183, 0.4538], ["H", "2i", 0.2138, 0.5189, 0.0688], ["H", "2i", 0.2522, 0.9831, 0.5191], ["H", "2i", 0.3003, 0.591, 0.5005], ["H", "2i", 0.3697, 0.495, 0.7435], ["H", "2i", 0.2843, 0.4559, 0.8942], ["H", "2i", 0.3501, 0.758, 0.8579], ["H", "2i", 0.366, 0.2231, 0.8741], ["H", "2i", 0.4232, 0.3087, 0.6027], ["H", "2i", 0.46, 0.2082, 0.0306], ["H", "2i", 0.4656, 0.8965, 0.1112], ["C", "2i", 0.0511, 0.9297, 0.0185], ["C", "2i", 0.0795, 0.9527, 0.5302], ["C", "2i", 0.0906, 0.991, 0.6508], ["C", "2i", 0.2324, 0.8842, 0.7073], ["C", "2i", 0.2488, 0.5952, 0.2896], ["C", "2i", 0.3964, 0.5109, 0.4591], ["C", "2i", 0.4653, 0.576, 0.3668], ["O", "2i", -0.0023, 0.7979, 0.9534], ["O", "2i", 0, 0.2134, 0.5105], ["O", "2i", 0.1313, 0.0305, 0.3292], ["O", "2i", 0.1354, 0.7967, 0.7577], ["O", "2i", 0.158, 0.7165, 0.313], ["O", "2i", 0.1686, 0.4847, 0.2085], ["O", "2i", 0.1809, 0.9588, 0.1108], ["O", "2i", 0.2573, 0.5639, 0.0116], ["O", "2i", 0.2607, 0.3607, 0.4086], ["O", "2i", 0.2793, 0.3867, 0.8231], ["O", "2i", 0.3893, 0.1275, 0.9027], ["O", "2i", 0.4267, 0.5399, 0.6862], ["O", "2i", 0.4349, 0.8915, 0.6988], ["O", "2i", 0.4948, 0.2547, 0.1095]], "relaxed_in": "r²SCAN+rVV10", "before_relaxation": {"source": "a measured one from the Crystallography Open Database", "space_group": "P-1", "cell": {"a": 6.114, "b": 8.772, "c": 13.154, "alpha": 101.05, "beta": 101.81, "gamma": 96.55}, "sites": [["Gd", "2i", 0.2472, 0.2193, 0.2246], ["H", "2i", 0.0404, 0.7536, 0.4349], ["H", "2i", 0.1228, 0.5658, 0.9747], ["H", "2i", 0.1395, 0.3977, 0.8027], ["H", "2i", 0.1645, 0.1037, 0.6797], ["H", "2i", 0.174, 0.936, 0.325], ["H", "2i", 0.183, 0.33, 0.451], ["H", "2i", 0.2372, 0.5386, 0.0734], ["H", "2i", 0.2376, 0.9761, 0.517], ["H", "2i", 0.3006, 0.5772, 0.4937], ["H", "2i", 0.327, 0.491, 0.709], ["H", "2i", 0.3492, 0.4724, 0.8729], ["H", "2i", 0.3735, 0.7632, 0.8602], ["H", "2i", 0.3758, 0.2231, 0.8871], ["H", "2i", 0.434, 0.326, 0.6053], ["H", "2i", 0.4408, 0.1871, 0.0498], ["H", "2i", 0.4835, 0.8951, 0.1103], ["C", "2i", 0.0503, 0.9286, 0.0177], ["C", "2i", 0.0828, 0.9521, 0.5296], ["C", "2i", 0.0916, 0.9917, 0.6495], ["C", "2i", 0.2322, 0.8848, 0.706], ["C", "2i", 0.2436, 0.5913, 0.2916], ["C", "2i", 0.3955, 0.5079, 0.4587], ["C", "2i", 0.4607, 0.5717, 0.3674], ["O", "2i", 0.0017, 0.8002, 0.9515], ["O", "2i", 0.0053, 0.2127, 0.5103], ["O", "2i", 0.1302, 0.029, 0.3293], ["O", "2i", 0.1361, 0.7993, 0.7558], ["O", "2i", 0.1583, 0.7138, 0.3154], ["O", "2i", 0.1595, 0.4792, 0.2124], ["O", "2i", 0.178, 0.9586, 0.1099], ["O", "2i", 0.2542, 0.561, 0.0136], ["O", "2i", 0.2669, 0.3569, 0.4097], ["O", "2i", 0.2828, 0.3923, 0.8214], ["O", "2i", 0.3906, 0.1321, 0.9025], ["O", "2i", 0.4327, 0.5449, 0.6863], ["O", "2i", 0.435, 0.8934, 0.6995], ["O", "2i", 0.4927, 0.2535, 0.1107]]}}, "measured": ["Measured at 120 K: a = 6.114 Å, b = 8.772 Å, c = 13.154 Å, α = 101.05°, β = 101.81° and γ = 96.55° (Biswas et al., Inorganic chemistry, 2017; COD 4345736). The relaxed volume is 2.8% smaller. In the measured cell, the relaxed fractional coordinates put every atom but H within 0.10 Å of its measured place, and every H within 0.66 Å. A measured place of H is often rough, above all where it was found with X-rays, which hardly see H and put it too near the atom that it is bonded to."], "notes_on_the_results": {"notes": ["DFT reaches this structure both by itself and after a learned potential has taken the relaxation's first steps. No distortion of lower symmetry was looked for, except any that an order of spins or orbitals brings, so the crystal may be unstable against one.", "The lowest orders that were compared lie within 1 meV per magnetic atom of each other, so in this method the crystal would order only below about 10 K, if at all, unless other pairs of spins couple more strongly.", "The formation energy is relative to ferromagnetic hcp Gd, H₂ molecules, graphite and O₂ molecules.", "The magnetic order is undecided, since the lowest states are too close to rank with confidence.", "The band gap runs from the top of the valence bands at the zone-boundary point k = (0.5, −0.5, 0) in the majority spin to the bottom of the conduction bands at the zone-boundary point k = (0, 0, 0.5) in the other. The least direct gap within one spin lies at the zone-boundary point k = (0.5, −0.5, 0). Here k is in the reciprocal axes of the conventional cell."]}, "run_times": {"relaxation_and_ground_state": ["The learned potential PET-OMat, first guess at the structure, which DFT may not use (76 atoms): 43 s on 4 vCPUs (AMD EPYC).", "r²SCAN+rVV10 single point, 22 runs (spin-polarised): from 16 s (76 atoms, 16 k-points, light settings) to 32 s (152 atoms, 12 k-points, light settings) on 16 vCPUs (AMD EPYC), summing to 8.8 min.", "r²SCAN+rVV10 relaxation, 4 runs (76 atoms, spin-polarised): from 54 s (12 k-points, 9 steps) to 2.4 min (72 k-points, 2 steps) on 16 vCPUs (AMD EPYC), summing to 5.6 min.", "r²SCAN+rVV10 single point with band energies, 2 runs (76 atoms, 72 k-points, spin-polarised): 97 s (bands at 62 k-points) and 2.3 min (bands at 111 k-points) on 16 vCPUs (AMD EPYC).", "Together these used 5.0 vCPU-hours."]}}